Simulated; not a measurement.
{"material": "amorphous La₀.₈Zr₀.₂O₁.₁₆N₀.₂₉ on 4H-SiC", "family": "amorphous insulators on GaN and silicon carbide", "design": {"channel": "4H-SiC", "host": "La", "guest": "Zr", "share": 0.2, "nitrogen": 0.2}, "what": "one periodic stack of partly crystallised La₀.₈Zr₀.₂O₁.₁₆N₀.₂₉ and 4H-SiC(0001), with two interfaces", "formula": "La28Zr7C120H24N12O50Si120", "method": "Quenched from the melt with the learned potential PET-MAD, and partly relaxed in r²SCAN with the channel's inner planes held. The barriers use this stack's line-up, HSE06 edges for the channel, and dielectric-dependent PBE0 edges for the vibrating glass. The channel is two mirrored halves, whose backs are capped with hydrogen and face each other across a gap.", "check_against_measurements": {"summary": "Barriers for holes were compared with 18 photoemission values from three groups, mostly of simple oxides on GaN. A change of insulator within one group's values was 0.63 eV off, against 1.03 eV for predicting no change, but among the metal oxides alone it was hardly better than predicting no change. Barriers for electrons failed the same check (1.6 eV off, no better than no change), and oxynitrides, the interface's own dipole and the other properties are unchecked.", "properties": {"barrier for holes": {"bar": "missed, with an error in a change of 0.63 eV, where 0.5 was allowed and predicting no change gives 1.03", "least_change_taken_as_resolved": "0.65 eV"}}, "failed": {"barrier for electrons": "an error in a change of 1.63 eV, against a bar of 0.50 and 1.60 for predicting no change"}}, "known_limit": "Against 12 measured cases on GaN and SiC, ten of this method's conduction edges were within about 0.8 eV, as often high as low. MgO's was about 3 eV too low, and that of an oxide of Al and Ti 1.5 eV too high. So a change in the barrier for electrons between insulators was no better than predicting none.", "caveats": ["By our own rule, a cell is partly crystallised if its cations' strongest Bragg peak is over half a perfect crystal's. Glassy ones have 0.15 to 0.4 of it, and some lie between.", "The hybrid's gaps of these glasses can miss those of real films by about 2 eV either way. Silica's is 9.9 eV against a measured 8.9 (Afanas'ev and Stesmans, 2000), and MgO's barriers on GaN are 2.3 eV for holes and 0.1 for electrons, against a measured 1.2 and 2.8 (Supardan and colleagues, 2019)."], "caution": "Some of these results are doubtful; see the notes after them.", "quench_ps": 13.8, "partly_crystallised": true, "strongest_bragg_peak_of_the_cations": 0.705, "barriers_ev": {"electrons": -0.73, "holes": 1.146}, "r2scan_gap_at_one_k_point_ev": 1.441, "largest_force_left_ev_angstrom": 0.044, "structure_from_learned_potential": {"lattice_angstrom": [[9.228, 5.328, 0.0], [-9.228, 5.328, 0.0], [0.0, 0.0, 45.808]], "sites_fractional": [["Si", 0.0023, 0.5048, 0.5993], ["Si", 0.1736, 0.8373, 0.5982], ["Si", 0.0021, 0.003, 0.5996], ["Si", 0.168, 0.3378, 0.5996], ["Si", 0.3373, 0.6709, 0.6005], ["Si", 0.3366, 0.1644, 0.5975], ["Si", 0.495, 0.494, 0.5983], ["Si", 0.6671, 0.8341, 0.5986], ["Si", 0.5076, 0.0066, 0.596], ["Si", 0.6659, 0.3362, 0.5974], ["Si", 0.8328, 0.6687, 0.5994], ["Si", 0.8357, 0.1737, 0.5979], ["C", 0.1695, 0.6685, 0.5853], ["C", 0.337, 0.0005, 0.5833], ["C", 0.168, 0.1693, 0.5857], ["C", 0.3333, 0.5023, 0.5851], ["C", 0.5028, 0.8348, 0.5846], ["C", 0.4993, 0.3329, 0.5836], ["C", 0.6646, 0.6657, 0.5856], ["C", 0.8345, 0.0027, 0.5856], ["C", 0.6721, 0.1733, 0.5832], ["C", 0.8357, 0.5041, 0.5851], ["C", 0.0023, 0.8359, 0.5858], ["C", 0.0027, 0.338, 0.5851], ["Si", 0.1671, 0.6667, 0.5438], ["Si", 0.3336, 0.9998, 0.5428], ["Si", 0.1667, 0.1672, 0.5439], ["Si", 0.333, 0.5004, 0.5438], ["Si", 0.5002, 0.8328, 0.5434], ["Si", 0.4997, 0.3332, 0.5429], ["Si", 0.666, 0.6663, 0.5437], ["Si", 0.8334, 0.0004, 0.5437], ["Si", 0.6679, 0.168, 0.5427], ["Si", 0.8342, 0.5011, 0.5436], ["Si", 0.0004, 0.8338, 0.5439], ["Si", 0.0006, 0.3344, 0.5436], ["C", 0.1667, 0.5, 0.5297], ["C", 0.3333, 0.8333, 0.5297], ["C", 0.1667, 1.0, 0.5297], ["C", 0.3333, 0.3333, 0.5297], ["C", 0.5, 0.6667, 0.5297], ["C", 0.5, 0.1667, 0.5297], ["C", 0.6667, 0.5, 0.5297], ["C", 0.8333, 0.8333, 0.5297], ["C", 0.6667, 1.0, 0.5297], ["C", 0.8333, 0.3333, 0.5297], ["C", 0.0, 0.6667, 0.5297], ["C", 0.0, 0.1667, 0.5297], ["Si", 0.1667, 0.5, 0.4883], ["Si", 0.3333, 0.8333, 0.4883], ["Si", 0.1667, 1.0, 0.4883], ["Si", 0.3333, 0.3333, 0.4883], ["Si", 0.5, 0.6667, 0.4883], ["Si", 0.5, 0.1667, 0.4883], ["Si", 0.6667, 0.5, 0.4883], ["Si", 0.8333, 0.8333, 0.4883], ["Si", 0.6667, 1.0, 0.4883], ["Si", 0.8333, 0.3333, 0.4883], ["Si", 0.0, 0.6667, 0.4883], ["Si", 0.0, 0.1667, 0.4883], ["C", 0.1667, 0.6667, 0.4745], ["C", 0.3333, 0.0, 0.4745], ["C", 0.1667, 0.1667, 0.4745], ["C", 0.3333, 0.5, 0.4745], ["C", 0.5, 0.8333, 0.4745], ["C", 0.5, 0.3333, 0.4745], ["C", 0.6667, 0.6667, 0.4745], ["C", 0.8333, 0.0, 0.4745], ["C", 0.6667, 0.1667, 0.4745], ["C", 0.8333, 0.5, 0.4745], ["C", 0.0, 0.8333, 0.4745], ["C", 0.0, 0.3333, 0.4745], ["Si", 0.1667, 0.6667, 0.4333], ["Si", 0.3333, 0.0, 0.4333], ["Si", 0.1667, 0.1667, 0.4333], ["Si", 0.3333, 0.5, 0.4333], ["Si", 0.5, 0.8333, 0.4333], ["Si", 0.5, 0.3333, 0.4333], ["Si", 0.6667, 0.6667, 0.4333], ["Si", 0.8333, 0.0, 0.4333], ["Si", 0.6667, 0.1667, 0.4333], ["Si", 0.8333, 0.5, 0.4333], ["Si", 0.0, 0.8333, 0.4333], ["Si", 0.0, 0.3333, 0.4333], ["C", 1.0, 0.5, 0.4197], ["C", 0.1667, 0.8333, 0.4197], ["C", 0.0, 0.0, 0.4197], ["C", 0.1667, 0.3333, 0.4197], ["C", 0.3333, 0.6667, 0.4197], ["C", 0.3333, 0.1667, 0.4197], ["C", 0.5, 0.5, 0.4197], ["C", 0.6667, 0.8333, 0.4197], ["C", 0.5, 1.0, 0.4197], ["C", 0.6667, 0.3333, 0.4197], ["C", 0.8333, 0.6667, 0.4197], ["C", 0.8333, 0.1667, 0.4197], ["Si", 1.0, 0.5, 0.3784], ["Si", 0.1667, 0.8333, 0.3784], ["Si", 0.0, 0.0, 0.3784], ["Si", 0.1667, 0.3333, 0.3784], ["Si", 0.3333, 0.6667, 0.3784], ["Si", 0.3333, 0.1667, 0.3784], ["Si", 0.5, 0.5, 0.3784], ["Si", 0.6667, 0.8333, 0.3784], ["Si", 0.5, 1.0, 0.3784], ["Si", 0.6667, 0.3333, 0.3784], ["Si", 0.8333, 0.6667, 0.3784], ["Si", 0.8333, 0.1667, 0.3784], ["C", 0.1667, 0.6667, 0.3646], ["C", 0.3333, 0.0, 0.3646], ["C", 0.1667, 0.1667, 0.3646], ["C", 0.3333, 0.5, 0.3646], ["C", 0.5, 0.8333, 0.3646], ["C", 0.5, 0.3333, 0.3646], ["C", 0.6667, 0.6667, 0.3646], ["C", 0.8333, 0.0, 0.3646], ["C", 0.6667, 0.1667, 0.3646], ["C", 0.8333, 0.5, 0.3646], ["C", 0.0, 0.8333, 0.3646], ["C", 0.0, 0.3333, 0.3646], ["H", 0.1667, 0.6667, 0.3413], ["H", 0.3333, 0.0, 0.3413], ["H", 0.1667, 0.1667, 0.3413], ["H", 0.3333, 0.5, 0.3413], ["H", 0.5, 0.8333, 0.3413], ["H", 0.5, 0.3333, 0.3413], ["H", 0.6667, 0.6667, 0.3413], ["H", 0.8333, 0.0, 0.3413], ["H", 0.6667, 0.1667, 0.3413], ["H", 0.8333, 0.5, 0.3413], ["H", 0.0, 0.8333, 0.3413], ["H", 0.0, 0.3333, 0.3413], ["Si", 0.0002, 0.4976, 0.9986], ["Si", 0.1655, 0.8335, 1.0], ["Si", 0.0055, 0.0058, 0.9973], ["Si", 0.1695, 0.3329, 0.0118], ["Si", 0.3254, 0.6613, 0.0009], ["Si", 0.3396, 0.1798, 0.997], ["Si", 0.5035, 0.5065, 0.0009], ["Si", 0.6649, 0.8338, 0.9999], ["Si", 0.4976, 0.9997, 0.9972], ["Si", 0.6688, 0.3379, 0.9984], ["Si", 0.8349, 0.6724, 0.9979], ["Si", 0.8343, 0.1622, 0.0], ["C", 0.1631, 0.6656, 0.0142], ["C", 0.3344, 0.0054, 0.0118], ["C", 0.1701, 0.1663, 0.0145], ["C", 0.3356, 0.502, 0.0157], ["C", 0.4959, 0.8323, 0.0127], ["C", 0.5041, 0.3388, 0.0136], ["C", 0.6698, 0.6707, 0.0139], ["C", 0.8348, 0.9987, 0.0136], ["C", 0.6672, 0.1672, 0.012], ["C", 0.8353, 0.5036, 0.0123], ["C", 0.0005, 0.837, 0.0128], ["C", 1.0, 0.3317, 0.0145], ["Si", 0.1656, 0.667, 0.055], ["Si", 0.3341, 0.0014, 0.0538], ["Si", 0.1672, 0.1647, 0.0559], ["Si", 0.3348, 0.5013, 0.0567], ["Si", 0.4992, 0.8339, 0.0544], ["Si", 0.5012, 0.3339, 0.0545], ["Si", 0.6682, 0.6675, 0.0548], ["Si", 0.8335, 0.9991, 0.0546], ["Si", 0.666, 0.1662, 0.054], ["Si", 0.8336, 0.5014, 0.054], ["Si", 0.9994, 0.8337, 0.0542], ["Si", 0.9987, 0.3331, 0.0561], ["C", 0.1667, 0.5, 0.0686], ["C", 0.3333, 0.8333, 0.0686], ["C", 0.1667, 1.0, 0.0686], ["C", 0.3333, 0.3333, 0.0686], ["C", 0.5, 0.6667, 0.0686], ["C", 0.5, 0.1667, 0.0686], ["C", 0.6667, 0.5, 0.0686], ["C", 0.8333, 0.8333, 0.0686], ["C", 0.6667, 1.0, 0.0686], ["C", 0.8333, 0.3333, 0.0686], ["C", 0.0, 0.6667, 0.0686], ["C", 0.0, 0.1667, 0.0686], ["Si", 0.1667, 0.5, 0.1099], ["Si", 0.3333, 0.8333, 0.1099], ["Si", 0.1667, 1.0, 0.1099], ["Si", 0.3333, 0.3333, 0.1099], ["Si", 0.5, 0.6667, 0.1099], ["Si", 0.5, 0.1667, 0.1099], ["Si", 0.6667, 0.5, 0.1099], ["Si", 0.8333, 0.8333, 0.1099], ["Si", 0.6667, 1.0, 0.1099], ["Si", 0.8333, 0.3333, 0.1099], ["Si", 0.0, 0.6667, 0.1099], ["Si", 0.0, 0.1667, 0.1099], ["C", 0.1667, 0.6667, 0.1237], ["C", 0.3333, 0.0, 0.1237], ["C", 0.1667, 0.1667, 0.1237], ["C", 0.3333, 0.5, 0.1237], ["C", 0.5, 0.8333, 0.1237], ["C", 0.5, 0.3333, 0.1237], ["C", 0.6667, 0.6667, 0.1237], ["C", 0.8333, 0.0, 0.1237], ["C", 0.6667, 0.1667, 0.1237], ["C", 0.8333, 0.5, 0.1237], ["C", 0.0, 0.8333, 0.1237], ["C", 0.0, 0.3333, 0.1237], ["Si", 0.1667, 0.6667, 0.1649], ["Si", 0.3333, 0.0, 0.1649], ["Si", 0.1667, 0.1667, 0.1649], ["Si", 0.3333, 0.5, 0.1649], ["Si", 0.5, 0.8333, 0.1649], ["Si", 0.5, 0.3333, 0.1649], ["Si", 0.6667, 0.6667, 0.1649], ["Si", 0.8333, 0.0, 0.1649], ["Si", 0.6667, 0.1667, 0.1649], ["Si", 0.8333, 0.5, 0.1649], ["Si", 0.0, 0.8333, 0.1649], ["Si", 0.0, 0.3333, 0.1649], ["C", 1.0, 0.5, 0.1785], ["C", 0.1667, 0.8333, 0.1785], ["C", 0.0, 0.0, 0.1785], ["C", 0.1667, 0.3333, 0.1785], ["C", 0.3333, 0.6667, 0.1785], ["C", 0.3333, 0.1667, 0.1785], ["C", 0.5, 0.5, 0.1785], ["C", 0.6667, 0.8333, 0.1785], ["C", 0.5, 1.0, 0.1785], ["C", 0.6667, 0.3333, 0.1785], ["C", 0.8333, 0.6667, 0.1785], ["C", 0.8333, 0.1667, 0.1785], ["Si", 1.0, 0.5, 0.2199], ["Si", 0.1667, 0.8333, 0.2199], ["Si", 0.0, 0.0, 0.2199], ["Si", 0.1667, 0.3333, 0.2199], ["Si", 0.3333, 0.6667, 0.2199], ["Si", 0.3333, 0.1667, 0.2199], ["Si", 0.5, 0.5, 0.2199], ["Si", 0.6667, 0.8333, 0.2199], ["Si", 0.5, 1.0, 0.2199], ["Si", 0.6667, 0.3333, 0.2199], ["Si", 0.8333, 0.6667, 0.2199], ["Si", 0.8333, 0.1667, 0.2199], ["C", 0.1667, 0.6667, 0.2336], ["C", 0.3333, 0.0, 0.2336], ["C", 0.1667, 0.1667, 0.2336], ["C", 0.3333, 0.5, 0.2336], ["C", 0.5, 0.8333, 0.2336], ["C", 0.5, 0.3333, 0.2336], ["C", 0.6667, 0.6667, 0.2336], ["C", 0.8333, 0.0, 0.2336], ["C", 0.6667, 0.1667, 0.2336], ["C", 0.8333, 0.5, 0.2336], ["C", 0.0, 0.8333, 0.2336], ["C", 0.0, 0.3333, 0.2336], ["H", 0.1667, 0.6667, 0.257], ["H", 0.3333, 0.0, 0.257], ["H", 0.1667, 0.1667, 0.257], ["H", 0.3333, 0.5, 0.257], ["H", 0.5, 0.8333, 0.257], ["H", 0.5, 0.3333, 0.257], ["H", 0.6667, 0.6667, 0.257], ["H", 0.8333, 0.0, 0.257], ["H", 0.6667, 0.1667, 0.257], ["H", 0.8333, 0.5, 0.257], ["H", 0.0, 0.8333, 0.257], ["H", 0.0, 0.3333, 0.257], ["O", 0.9973, 0.3636, 0.6907], ["O", 0.4804, 0.472, 0.634], ["La", 0.9026, 0.0705, 0.7991], ["La", 0.4718, 0.1957, 0.7343], ["O", 0.4958, 0.1754, 0.9056], ["O", 0.9191, 0.1032, 0.8526], ["La", 0.2614, 0.009, 0.9311], ["O", 0.4405, 0.9575, 0.8419], ["O", 0.677, 0.8392, 0.6358], ["O", 0.6595, 0.8341, 0.9642], ["O", 0.3262, 0.4885, 0.6895], ["O", 0.5656, 0.6791, 0.8566], ["O", 0.6632, 0.3393, 0.6326], ["O", 0.4951, 0.9956, 0.9611], ["La", 0.993, 0.6282, 0.9325], ["La", 0.1067, 0.3365, 0.9456], ["La", 0.7031, 0.1836, 0.9308], ["O", 0.9135, 0.096, 0.7468], ["O", 0.2519, 0.7753, 0.9084], ["O", 0.8191, 0.7819, 0.8151], ["O", 0.9559, 0.281, 0.9085], ["La", 0.6663, 0.9227, 0.7333], ["La", 0.7976, 0.6361, 0.858], ["O", 0.6024, 0.6854, 0.7233], ["Zr", 0.8179, 0.0152, 0.6588], ["O", 0.8513, 0.1624, 0.9646], ["La", 0.9893, 0.353, 0.7397], ["O", 0.0041, 0.5037, 0.6359], ["N", 0.3394, 0.6766, 0.6381], ["La", 0.2075, 0.7884, 0.8619], ["La", 0.6143, 0.6131, 0.6696], ["O", 0.1982, 0.5455, 0.8579], ["N", 0.0005, 0.4701, 0.9622], ["La", 0.5101, 0.3938, 0.9312], ["N", 0.0711, 0.9054, 0.8827], ["La", 0.6571, 0.9554, 0.8567], ["O", 0.826, 0.5959, 0.6908], ["O", 0.1878, 0.8456, 0.6339], ["La", 0.846, 0.9005, 0.9324], ["O", 0.2544, 0.7971, 0.7941], ["La", 0.5021, 0.2098, 0.8561], ["N", 0.1204, 0.0603, 0.8158], ["La", 0.581, 0.6665, 0.801], ["La", 0.7478, 0.3584, 0.7966], ["N", 0.2536, 0.5458, 0.7518], ["O", 0.5382, 0.4776, 0.7655], ["La", 0.776, 0.5864, 0.7374], ["O", 0.9558, 0.3149, 0.7969], ["O", 0.3009, 0.6254, 0.9664], ["La", 0.02, 0.8128, 0.6679], ["O", 0.9935, 0.0036, 0.636], ["O", 0.838, 0.6846, 0.9616], ["La", 0.2954, 0.2601, 0.6675], ["La", 0.1656, 0.5441, 0.8019], ["O", 0.9125, 0.9635, 0.6927], ["N", 0.3055, 0.2778, 0.864], ["O", 0.5124, 0.3849, 0.7011], ["O", 0.4995, 0.528, 0.9662], ["O", 0.3493, 0.491, 0.8162], ["O", 0.666, 0.0089, 0.6871], ["La", 0.2014, 0.7474, 0.7378], ["O", 0.8262, 0.6721, 0.6352], ["O", 0.1594, 0.8217, 0.9645], ["Zr", 0.4637, 0.9661, 0.7934], ["O", 0.4501, 0.9482, 0.745], ["N", 0.0253, 0.0299, 0.9604], ["O", 0.1679, 0.3478, 0.6358], ["N", 0.3417, 0.2104, 0.9605], ["O", 0.9814, 0.5712, 0.7645], ["O", 0.8299, 0.4861, 0.8917], ["Zr", 0.0723, 0.0417, 0.7274], ["O", 0.6308, 0.4435, 0.8301], ["Zr", 0.3588, 0.4949, 0.8643], ["O", 0.2241, 0.032, 0.6988], ["La", 0.3986, 0.8896, 0.6651], ["O", 0.6662, 0.3418, 0.9626], ["La", 0.4459, 0.7531, 0.9305], ["O", 0.5283, 0.0218, 0.6308], ["O", 0.3394, 0.1529, 0.6326], ["O", 0.9821, 0.6123, 0.8334], ["La", 0.0366, 0.8167, 0.7965], ["La", 0.8001, 0.3685, 0.669], ["O", 0.3688, 0.5144, 0.9086], ["Zr", 0.3842, 0.4757, 0.7326], ["N", 0.2543, 0.2451, 0.7439], ["La", 0.3355, 0.2752, 0.7969], ["O", 0.6638, 0.958, 0.9059], ["O", 0.7192, 0.2147, 0.8438], ["N", 0.0156, 0.8525, 0.7465], ["N", 0.4951, 0.172, 0.79], ["La", 0.9415, 0.3649, 0.8646], ["O", 0.7312, 0.3312, 0.7413], ["Zr", 0.1807, 0.5208, 0.6637], ["Zr", 0.1026, 0.087, 0.8591], ["O", 0.1788, 0.6918, 0.6886], ["O", 0.8408, 0.1816, 0.6345], ["N", 0.6345, 0.922, 0.7938]]}, "structure_after_r2scan": {"lattice_angstrom": [[9.228, 5.328, 0.0], [-9.228, 5.328, 0.0], [0.0, 0.0, 45.808]], "sites_fractional": [["Si", 0.9991, 0.5, 0.5994], ["Si", 0.1717, 0.8345, 0.5979], ["Si", 0.0025, 0.0015, 0.5993], ["Si", 0.166, 0.334, 0.5984], ["Si", 0.3335, 0.6661, 0.6], ["Si", 0.3368, 0.1635, 0.5969], ["Si", 0.4916, 0.4909, 0.5974], ["Si", 0.6642, 0.8297, 0.5984], ["Si", 0.5056, 0.0057, 0.5967], ["Si", 0.6655, 0.3372, 0.5976], ["Si", 0.8314, 0.667, 0.5988], ["Si", 0.8337, 0.1683, 0.5977], ["C", 0.1663, 0.6652, 0.5852], ["C", 0.3355, 0.9984, 0.5833], ["C", 0.1678, 0.1671, 0.5852], ["C", 0.331, 0.4998, 0.5844], ["C", 0.5007, 0.8334, 0.5851], ["C", 0.4991, 0.3314, 0.5831], ["C", 0.6627, 0.663, 0.5853], ["C", 0.833, 0.9987, 0.5855], ["C", 0.6707, 0.1719, 0.5839], ["C", 0.8349, 0.5027, 0.5849], ["C", 0.0013, 0.8343, 0.5857], ["C", 0.9998, 0.3339, 0.5849], ["Si", 0.1665, 0.666, 0.5438], ["Si", 0.3336, 0.9994, 0.5428], ["Si", 0.1667, 0.1668, 0.5436], ["Si", 0.3326, 0.5001, 0.5434], ["Si", 0.4997, 0.8327, 0.5436], ["Si", 0.4998, 0.3329, 0.5428], ["Si", 0.6656, 0.6657, 0.5436], ["Si", 0.8332, 0.9996, 0.5436], ["Si", 0.6676, 0.168, 0.543], ["Si", 0.8341, 0.5008, 0.5436], ["Si", 0.0003, 0.8335, 0.5438], ["Si", 1.0, 0.3338, 0.5435], ["C", 0.1667, 0.5, 0.5297], ["C", 0.3333, 0.8333, 0.5297], ["C", 0.1667, 1.0, 0.5297], ["C", 0.3333, 0.3333, 0.5297], ["C", 0.5, 0.6667, 0.5297], ["C", 0.5, 0.1667, 0.5297], ["C", 0.6667, 0.5, 0.5297], ["C", 0.8333, 0.8333, 0.5297], ["C", 0.6667, 1.0, 0.5297], ["C", 0.8333, 0.3333, 0.5297], ["C", 0.0, 0.6667, 0.5297], ["C", 0.0, 0.1667, 0.5297], ["Si", 0.1667, 0.5, 0.4883], ["Si", 0.3333, 0.8333, 0.4883], ["Si", 0.1667, 1.0, 0.4883], ["Si", 0.3333, 0.3333, 0.4883], ["Si", 0.5, 0.6667, 0.4883], ["Si", 0.5, 0.1667, 0.4883], ["Si", 0.6667, 0.5, 0.4883], ["Si", 0.8333, 0.8333, 0.4883], ["Si", 0.6667, 1.0, 0.4883], ["Si", 0.8333, 0.3333, 0.4883], ["Si", 0.0, 0.6667, 0.4883], ["Si", 0.0, 0.1667, 0.4883], ["C", 0.1667, 0.6667, 0.4745], ["C", 0.3333, 0.0, 0.4745], ["C", 0.1667, 0.1667, 0.4745], ["C", 0.3333, 0.5, 0.4745], ["C", 0.5, 0.8333, 0.4745], ["C", 0.5, 0.3333, 0.4745], ["C", 0.6667, 0.6667, 0.4745], ["C", 0.8333, 0.0, 0.4745], ["C", 0.6667, 0.1667, 0.4745], ["C", 0.8333, 0.5, 0.4745], ["C", 0.0, 0.8333, 0.4745], ["C", 0.0, 0.3333, 0.4745], ["Si", 0.1667, 0.6667, 0.4333], ["Si", 0.3333, 0.0, 0.4333], ["Si", 0.1667, 0.1667, 0.4333], ["Si", 0.3333, 0.5, 0.4333], ["Si", 0.5, 0.8333, 0.4333], ["Si", 0.5, 0.3333, 0.4333], ["Si", 0.6667, 0.6667, 0.4333], ["Si", 0.8333, 0.0, 0.4333], ["Si", 0.6667, 0.1667, 0.4333], ["Si", 0.8333, 0.5, 0.4333], ["Si", 0.0, 0.8333, 0.4333], ["Si", 0.0, 0.3333, 0.4333], ["C", 1.0, 0.5, 0.4197], ["C", 0.1667, 0.8333, 0.4197], ["C", 0.0, 0.0, 0.4197], ["C", 0.1667, 0.3333, 0.4197], ["C", 0.3333, 0.6667, 0.4197], ["C", 0.3333, 0.1667, 0.4197], ["C", 0.5, 0.5, 0.4197], ["C", 0.6667, 0.8333, 0.4197], ["C", 0.5, 1.0, 0.4197], ["C", 0.6667, 0.3333, 0.4197], ["C", 0.8333, 0.6667, 0.4197], ["C", 0.8333, 0.1667, 0.4197], ["Si", 1.0, 0.5, 0.3784], ["Si", 0.1667, 0.8333, 0.3784], ["Si", 0.0, 0.0, 0.3784], ["Si", 0.1667, 0.3333, 0.3784], ["Si", 0.3333, 0.6667, 0.3784], ["Si", 0.3333, 0.1667, 0.3784], ["Si", 0.5, 0.5, 0.3784], ["Si", 0.6667, 0.8333, 0.3784], ["Si", 0.5, 1.0, 0.3784], ["Si", 0.6667, 0.3333, 0.3784], ["Si", 0.8333, 0.6667, 0.3784], ["Si", 0.8333, 0.1667, 0.3784], ["C", 0.1667, 0.6667, 0.3646], ["C", 0.3333, 0.0, 0.3646], ["C", 0.1667, 0.1667, 0.3646], ["C", 0.3333, 0.5, 0.3646], ["C", 0.5, 0.8333, 0.3646], ["C", 0.5, 0.3333, 0.3646], ["C", 0.6667, 0.6667, 0.3646], ["C", 0.8333, 0.0, 0.3646], ["C", 0.6667, 0.1667, 0.3646], ["C", 0.8333, 0.5, 0.3646], ["C", 0.0, 0.8333, 0.3646], ["C", 0.0, 0.3333, 0.3646], ["H", 0.1667, 0.6667, 0.3413], ["H", 0.3333, 0.0, 0.3413], ["H", 0.1667, 0.1667, 0.3413], ["H", 0.3333, 0.5, 0.3413], ["H", 0.5, 0.8333, 0.3413], ["H", 0.5, 0.3333, 0.3413], ["H", 0.6667, 0.6667, 0.3413], ["H", 0.8333, 0.0, 0.3413], ["H", 0.6667, 0.1667, 0.3413], ["H", 0.8333, 0.5, 0.3413], ["H", 0.0, 0.8333, 0.3413], ["H", 0.0, 0.3333, 0.3413], ["Si", 0.0017, 0.4938, 0.9985], ["Si", 0.1618, 0.8285, 0.0002], ["Si", 0.0015, 0.0025, 0.9977], ["Si", 0.1688, 0.3333, 0.0116], ["Si", 0.3266, 0.6641, 0.0016], ["Si", 0.3357, 0.1735, 0.9968], ["Si", 0.5015, 0.5043, 0.0], ["Si", 0.6637, 0.8315, 1.0], ["Si", 0.4952, 0.9964, 0.9977], ["Si", 0.6684, 0.3345, 0.9981], ["Si", 0.8329, 0.6686, 0.9981], ["Si", 0.831, 0.1594, 0.001], ["C", 0.1623, 0.6636, 0.0146], ["C", 0.3312, 0.001, 0.0118], ["C", 0.1681, 0.1656, 0.0139], ["C", 0.335, 0.5015, 0.0154], ["C", 0.497, 0.8322, 0.0133], ["C", 0.502, 0.3358, 0.0126], ["C", 0.6676, 0.6675, 0.0136], ["C", 0.8325, 0.996, 0.0139], ["C", 0.6646, 0.1649, 0.0123], ["C", 0.8351, 0.5006, 0.0119], ["C", 0.9984, 0.8344, 0.0129], ["C", 0.9981, 0.3285, 0.015], ["Si", 0.1652, 0.6666, 0.0551], ["Si", 0.3336, 0.0006, 0.0538], ["Si", 0.1668, 0.1648, 0.0558], ["Si", 0.3349, 0.5012, 0.0566], ["Si", 0.4995, 0.834, 0.0545], ["Si", 0.501, 0.3336, 0.0541], ["Si", 0.6678, 0.6667, 0.0546], ["Si", 0.8328, 0.9982, 0.0547], ["Si", 0.6653, 0.1657, 0.0541], ["Si", 0.8338, 0.501, 0.0538], ["Si", 0.9987, 0.8332, 0.0542], ["Si", 0.9986, 0.3327, 0.0564], ["C", 0.1667, 0.5, 0.0686], ["C", 0.3333, 0.8333, 0.0686], ["C", 0.1667, 1.0, 0.0686], ["C", 0.3333, 0.3333, 0.0686], ["C", 0.5, 0.6667, 0.0686], ["C", 0.5, 0.1667, 0.0686], ["C", 0.6667, 0.5, 0.0686], ["C", 0.8333, 0.8333, 0.0686], ["C", 0.6667, 1.0, 0.0686], ["C", 0.8333, 0.3333, 0.0686], ["C", 0.0, 0.6667, 0.0686], ["C", 0.0, 0.1667, 0.0686], ["Si", 0.1667, 0.5, 0.1099], ["Si", 0.3333, 0.8333, 0.1099], ["Si", 0.1667, 1.0, 0.1099], ["Si", 0.3333, 0.3333, 0.1099], ["Si", 0.5, 0.6667, 0.1099], ["Si", 0.5, 0.1667, 0.1099], ["Si", 0.6667, 0.5, 0.1099], ["Si", 0.8333, 0.8333, 0.1099], ["Si", 0.6667, 1.0, 0.1099], ["Si", 0.8333, 0.3333, 0.1099], ["Si", 0.0, 0.6667, 0.1099], ["Si", 0.0, 0.1667, 0.1099], ["C", 0.1667, 0.6667, 0.1237], ["C", 0.3333, 0.0, 0.1237], ["C", 0.1667, 0.1667, 0.1237], ["C", 0.3333, 0.5, 0.1237], ["C", 0.5, 0.8333, 0.1237], ["C", 0.5, 0.3333, 0.1237], ["C", 0.6667, 0.6667, 0.1237], ["C", 0.8333, 0.0, 0.1237], ["C", 0.6667, 0.1667, 0.1237], ["C", 0.8333, 0.5, 0.1237], ["C", 0.0, 0.8333, 0.1237], ["C", 0.0, 0.3333, 0.1237], ["Si", 0.1667, 0.6667, 0.1649], ["Si", 0.3333, 0.0, 0.1649], ["Si", 0.1667, 0.1667, 0.1649], ["Si", 0.3333, 0.5, 0.1649], ["Si", 0.5, 0.8333, 0.1649], ["Si", 0.5, 0.3333, 0.1649], ["Si", 0.6667, 0.6667, 0.1649], ["Si", 0.8333, 0.0, 0.1649], ["Si", 0.6667, 0.1667, 0.1649], ["Si", 0.8333, 0.5, 0.1649], ["Si", 0.0, 0.8333, 0.1649], ["Si", 0.0, 0.3333, 0.1649], ["C", 1.0, 0.5, 0.1785], ["C", 0.1667, 0.8333, 0.1785], ["C", 0.0, 0.0, 0.1785], ["C", 0.1667, 0.3333, 0.1785], ["C", 0.3333, 0.6667, 0.1785], ["C", 0.3333, 0.1667, 0.1785], ["C", 0.5, 0.5, 0.1785], ["C", 0.6667, 0.8333, 0.1785], ["C", 0.5, 1.0, 0.1785], ["C", 0.6667, 0.3333, 0.1785], ["C", 0.8333, 0.6667, 0.1785], ["C", 0.8333, 0.1667, 0.1785], ["Si", 1.0, 0.5, 0.2199], ["Si", 0.1667, 0.8333, 0.2199], ["Si", 0.0, 0.0, 0.2199], ["Si", 0.1667, 0.3333, 0.2199], ["Si", 0.3333, 0.6667, 0.2199], ["Si", 0.3333, 0.1667, 0.2199], ["Si", 0.5, 0.5, 0.2199], ["Si", 0.6667, 0.8333, 0.2199], ["Si", 0.5, 1.0, 0.2199], ["Si", 0.6667, 0.3333, 0.2199], ["Si", 0.8333, 0.6667, 0.2199], ["Si", 0.8333, 0.1667, 0.2199], ["C", 0.1667, 0.6667, 0.2336], ["C", 0.3333, 0.0, 0.2336], ["C", 0.1667, 0.1667, 0.2336], ["C", 0.3333, 0.5, 0.2336], ["C", 0.5, 0.8333, 0.2336], ["C", 0.5, 0.3333, 0.2336], ["C", 0.6667, 0.6667, 0.2336], ["C", 0.8333, 0.0, 0.2336], ["C", 0.6667, 0.1667, 0.2336], ["C", 0.8333, 0.5, 0.2336], ["C", 0.0, 0.8333, 0.2336], ["C", 0.0, 0.3333, 0.2336], ["H", 0.1667, 0.6667, 0.257], ["H", 0.3333, 0.0, 0.257], ["H", 0.1667, 0.1667, 0.257], ["H", 0.3333, 0.5, 0.257], ["H", 0.5, 0.8333, 0.257], ["H", 0.5, 0.3333, 0.257], ["H", 0.6667, 0.6667, 0.257], ["H", 0.8333, 0.0, 0.257], ["H", 0.6667, 0.1667, 0.257], ["H", 0.8333, 0.5, 0.257], ["H", 0.0, 0.8333, 0.257], ["H", 0.0, 0.3333, 0.257], ["O", 0.9893, 0.3373, 0.6896], ["O", 0.4679, 0.4643, 0.6326], ["La", 0.8853, 0.0281, 0.7978], ["La", 0.4569, 0.159, 0.7319], ["O", 0.4932, 0.1568, 0.9053], ["O", 0.9023, 0.058, 0.8517], ["La", 0.2725, 0.9863, 0.9314], ["O", 0.4224, 0.916, 0.8409], ["O", 0.6706, 0.8289, 0.6357], ["O", 0.6597, 0.8308, 0.9642], ["O", 0.3087, 0.4554, 0.6889], ["O", 0.551, 0.6395, 0.8555], ["O", 0.6646, 0.3502, 0.633], ["O", 0.4895, 0.9912, 0.9615], ["La", 0.9834, 0.607, 0.9336], ["La", 0.0926, 0.2979, 0.9459], ["La", 0.6942, 0.158, 0.931], ["O", 0.8994, 0.0557, 0.746], ["O", 0.2531, 0.75, 0.9082], ["O", 0.8009, 0.7301, 0.8122], ["O", 0.943, 0.2336, 0.9088], ["La", 0.6523, 0.8892, 0.7311], ["La", 0.7884, 0.5992, 0.8576], ["O", 0.5842, 0.6496, 0.7221], ["Zr", 0.8178, 0.9967, 0.6583], ["O", 0.8448, 0.1569, 0.9658], ["La", 0.9675, 0.3101, 0.738], ["O", 0.9968, 0.4915, 0.6359], ["N", 0.329, 0.6636, 0.6375], ["La", 0.1926, 0.7432, 0.8622], ["La", 0.6125, 0.5738, 0.6681], ["O", 0.1815, 0.4991, 0.8574], ["N", 0.0073, 0.4609, 0.9624], ["La", 0.5037, 0.3722, 0.9319], ["N", 0.0528, 0.8577, 0.8794], ["La", 0.6398, 0.9164, 0.8565], ["O", 0.8173, 0.5533, 0.6898], ["O", 0.1857, 0.8407, 0.6337], ["La", 0.844, 0.8839, 0.9326], ["O", 0.241, 0.7534, 0.7933], ["La", 0.4844, 0.1694, 0.855], ["N", 0.1038, 0.0176, 0.8136], ["La", 0.5639, 0.625, 0.7996], ["La", 0.7341, 0.3214, 0.7964], ["N", 0.2352, 0.5039, 0.7511], ["O", 0.5258, 0.4388, 0.7642], ["La", 0.7636, 0.5446, 0.7361], ["O", 0.9358, 0.2705, 0.7957], ["O", 0.3078, 0.6397, 0.967], ["La", 0.0132, 0.7773, 0.668], ["O", 0.9986, 0.0053, 0.6359], ["O", 0.8341, 0.6774, 0.9617], ["La", 0.266, 0.2262, 0.6662], ["La", 0.1459, 0.499, 0.801], ["O", 0.9009, 0.9293, 0.692], ["N", 0.2859, 0.2344, 0.8619], ["O", 0.4964, 0.3466, 0.6996], ["O", 0.4943, 0.5214, 0.965], ["O", 0.3344, 0.4498, 0.8154], ["O", 0.6719, 0.0074, 0.6872], ["La", 0.1892, 0.7059, 0.7371], ["O", 0.8248, 0.6729, 0.6347], ["O", 0.1488, 0.8108, 0.9647], ["Zr", 0.4486, 0.9262, 0.7921], ["O", 0.4333, 0.9085, 0.7438], ["N", 0.0172, 0.0275, 0.9605], ["O", 0.1611, 0.3366, 0.6346], ["N", 0.3327, 0.1928, 0.9598], ["O", 0.9601, 0.5264, 0.7646], ["O", 0.8303, 0.4562, 0.8921], ["Zr", 0.0597, 0.003, 0.7268], ["O", 0.6163, 0.4008, 0.831], ["Zr", 0.3446, 0.4531, 0.8629], ["O", 0.2108, 0.0006, 0.6973], ["La", 0.3931, 0.8722, 0.6641], ["O", 0.6683, 0.334, 0.962], ["La", 0.445, 0.7135, 0.93], ["O", 0.5244, 0.0229, 0.6318], ["O", 0.343, 0.1522, 0.632], ["O", 0.9622, 0.5611, 0.8323], ["La", 0.0239, 0.774, 0.7958], ["La", 0.776, 0.3136, 0.6682], ["O", 0.3612, 0.4769, 0.9074], ["Zr", 0.3695, 0.4409, 0.731], ["N", 0.2417, 0.207, 0.7427], ["La", 0.3186, 0.2332, 0.7951], ["O", 0.6495, 0.9269, 0.9053], ["O", 0.7035, 0.1741, 0.8442], ["N", 0.0085, 0.8132, 0.7455], ["N", 0.4819, 0.1326, 0.7889], ["La", 0.9261, 0.3243, 0.8651], ["O", 0.718, 0.292, 0.7382], ["Zr", 0.171, 0.5013, 0.6623], ["Zr", 0.0858, 0.0431, 0.8571], ["O", 0.1728, 0.6718, 0.6877], ["O", 0.8347, 0.1656, 0.6343], ["N", 0.6185, 0.8832, 0.7923]]}, "definitions": "The barrier for holes is the channel's valence edge less the insulator's, and that for electrons is the insulator's conduction edge less the channel's. By our own rule, the glass's valence edge passes over one filled level for every 20 anions, which in oxides usually puts it 0.2 to 0.7 eV under the highest, and with nitrogen can put it further. Its conduction edge passes over up to as many empty levels that are spread over fewer than ten atoms.", "notes_on_the_results": {"caveats": ["Half or more of this design's stacks partly crystallised, so its mean barriers aren't those of a wholly amorphous insulator."]}, "run_times": ["r²SCAN and HSE06 on the channel's crystal (8 atoms): 8 s on 16 vCPUs (Intel Xeon).", "melt, quench and vibrations of the glass with PET-MAD, 6 runs (98 atoms): 1,315 to 2,232 s each on 4 vCPUs (AMD EPYC).", "r²SCAN relaxation of the glass in the DFT code, 6 runs (98 atoms): 118 to 573 s each on 16 vCPUs (AMD EPYC, Intel Xeon).", "levels of the glass in the DFT code, once with HSE06 and twice with dielectric-dependent PBE0, 6 runs (98 atoms): 279 to 689 s each on 16 vCPUs (AMD EPYC).", "melt and quench of the insulator on the channel with PET-MAD, 10 runs (265 atoms): 795 to 1,283 s each on 16 vCPUs (AMD EPYC, Intel Xeon).", "r²SCAN relaxation of the stack in the DFT code, 10 runs (361 atoms): 235 to 1,020 s each on 16 vCPUs (AMD EPYC, Intel Xeon)."]}